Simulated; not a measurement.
{"formula": "BiMnVO5", "space_group": "P-1", "property": "relaxed structure and formation energy", "method": {"name": "r²SCAN+U (U = 1.7 eV on Mn and 1 eV on V)", "program": "dft", "known_error": "On oxides and halides with a U in our tests, it missed measured formation enthalpies by 0.03 eV per atom and volumes by 1% on average. Its competing phases and elements may have used one too. Put on one zero, their energies agreed within 0.13 meV per atom in nine of ten, but about one magnetic run in fifty ended in another state."}, "notes": ["A learned potential took the relaxation's first steps, and DFT finished it. No distortion of lower symmetry was looked for, except any that an order of spins or orbitals brings, so the crystal may be unstable against one.", "The values with spin–orbit coupling rest on a further run, with no atom moved and the spins started along c. All the others leave it out. In our tests on four compounds of Pb, formation energies lay 0.12 eV per atom below measured enthalpies on average without the coupling, and 0.03 below with it.", "The hull is built from a list of measured and predicted phases of these elements, in the same method. Most of those were relaxed by a learned potential and then loosely by DFT, which in a few left the potential's cell as it was.", "The energies of the metals with a U, and of O₂, F₂ and Cl₂, each have a shift that is fitted to measured formation enthalpies.", "A label such as O1 counts that element's sites, in the structure's order.", "The formation energy is relative to rhombohedral Bi, Mn's fitted energy, V's fitted energy and O₂'s fitted energy.", "Our list of phases has no other structure of this formula, so none was compared.", "Its gap is called direct or indirect in the zone of the magnetic cell, which is twice as large as the crystal's primitive cell and folds its bands.", "In our tests on oxides, the gap in r²SCAN with a U missed measured ones by 0.5 eV on average, and was about as often too wide as too narrow.", "r²SCAN+U can choose the wrong magnetic order, or give one to a crystal that really has none."], "structure": {"cell": {"a": 5.371, "b": 6.926, "c": 7.005, "alpha": 109.93, "beta": 107.81, "gamma": 96.54}, "sites": [["Bi", "2i", 0.0987, 0.2582, 0.0351], ["Mn", "2i", 0.3275, 0.868, 0.7252], ["V", "2i", 0.341, 0.3195, 0.6152], ["O", "2i", 0.0916, 0.2828, 0.3714], ["O", "2i", 0.2229, 0.1602, 0.7293], ["O", "2i", 0.2636, 0.9994, 0.0506], ["O", "2i", 0.3818, 0.7438, 0.4253], ["O", "2i", 0.4311, 0.5851, 0.7892]], "relaxed_in": "r²SCAN+U (U = 1.7 eV on Mn and 1 eV on V)", "before_relaxation": {"source": "a calculated one from the Materials Project", "space_group": "P-1", "cell": {"a": 5.466, "b": 7.05, "c": 7.1, "alpha": 109.76, "beta": 107.66, "gamma": 96.84}, "sites": [["Bi", "2i", 0.103, 0.256, 0.0353], ["Mn", "2i", 0.3271, 0.8675, 0.7276], ["V", "2i", 0.3418, 0.3191, 0.6141], ["O", "2i", 0.0904, 0.283, 0.3704], ["O", "2i", 0.2254, 0.1599, 0.7304], ["O", "2i", 0.2643, 0.9972, 0.0502], ["O", "2i", 0.3825, 0.7444, 0.4285], ["O", "2i", 0.4343, 0.585, 0.7892]]}}, "values": {"formation_energy_eV_per_atom": -2.075, "energy_above_hull_meV_per_atom": 0, "band_gap_eV": 2.14, "gap_is_direct": false, "least_direct_gap_eV": 2.19, "density_g_per_cm3": 5.8, "volume_Å3_per_atom": 14.13, "magnetic_order": "antiferromagnetic", "kind_of_order_is_decided_in_this_method": true, "net_moment_μB_per_formula_unit": 0.0, "formation_energy_with_spin_orbit_eV_per_atom": -2.019, "band_gap_with_spin_orbit_eV": 2.09, "dimensions_of_bonding": 3, "is_polar": false, "nearest_neighbours_Å": {"V–O": 1.68, "Bi–O": 2.11, "Mn–O": 2.11}, "neighbours": {"Bi": "5 O at 2.11 to 2.37 Å", "Mn": "6 O at 2.11 to 2.30 Å [MnO₆ octahedron, angles 78 to 103°]", "V": "4 O (1 at 1.68, 2 at 1.73 and 1 at 1.74 Å) [VO₄ tetrahedron]", "O1, O2 and O5": "1 V at 1.73 to 1.74 Å, 1 Mn at 2.15 to 2.25 Å and 1 Bi at 2.32 to 2.37 Å", "O3": "2 Bi at 2.11 and 2.26 Å and 2 Mn at 2.14 and 2.30 Å", "O4": "1 V at 1.68 Å and 1 Mn at 2.11 Å (V–O–Mn 128°)"}, "shortest_distances_of_other_pairs_Å": {"Bi–Mn": 3.4, "Mn–V": 3.4, "Mn–Mn": 3.42, "Bi–Bi": 3.43, "Bi–V": 3.49, "V–V": 3.9}, "lowest_mixture_of_other_formulas": [{"formula": "Bi6V3O16", "space_group": "Pnma", "share_of_atoms": 0.521, "formation_energy_eV_per_atom": -1.861, "structure_is_from": "the Materials Project"}, {"formula": "Mn3V2O8", "space_group": "Cmce", "share_of_atoms": 0.406, "formation_energy_eV_per_atom": -2.3, "structure_is_from": "the Materials Project"}, {"formula": "Mn3O4", "space_group": "I4_1/amd", "share_of_atoms": 0.073, "formation_energy_eV_per_atom": -2.061}], "energy_above_that_mixture_meV_per_atom": -20}, "measured": ["The measured magnetic order is antiferromagnetic, by magnetic susceptibility and heat capacity, at low temperature (quoted by Rahnamaye Aliabad et al., Scientific Reports, 2023).", "The measured Néel temperature is about 11.5 K, by magnetic susceptibility and heat capacity (quoted by Rahnamaye Aliabad et al., Scientific Reports, 2023).", "A real order can be non-collinear, or repeat over a longer distance than any of the few arrangements that are calculated.", "Measured: band gap 1.8 eV (powder, diffuse reflectance)."], "notes_on_the_results": {"notes": ["Through its 5 O, Bi shares edges with 1 Bi and 3 Mn, and corners with 1 Mn and 3 V. Through its 6 O, Mn shares edges with 3 Bi and 1 Mn, and corners with 1 Bi and 4 V. Through its 4 O, V shares corners with 3 Bi and 4 Mn.", "The relaxed crystal is itself among the listed phases, one from the Materials Project, and the Materials Project or the COD lists a sample in its space group.", "Occupations of the d shells' natural orbitals, out of 1 for each spin, with U = 1.7 eV on Mn and 1 eV on V: Mn, majority 0.99 × 3, 0.98, 0.97 and minority 0.09, 0.08, 0.03 × 2, 0.02; V, majority 0.36, 0.34 × 2, 0.30, 0.29 and minority 0.35, 0.34 × 2, 0.29, 0.28."]}, "run_times": {"relaxation_and_ground_state": ["r²SCAN+U single point (16 atoms, 48 k-points, spin-polarised): 21 s on 4 vCPUs (Intel Xeon Platinum 8488C).", "r²SCAN+U single point, 22 runs (spin-polarised): from 6 s (32 atoms, 24 k-points, light settings) to 37 s (32 atoms, 105 k-points) on 16 vCPUs, summing to 4.4 min.", "r²SCAN+U relaxation (16 atoms, 48 k-points, spin-polarised, 7 steps): 13 s on 16 vCPUs (AMD EPYC).", "r²SCAN+U single point with band energies, 2 runs (32 atoms, 105 k-points, spin-polarised): 33 s (bands at 30 k-points) and 54 s (bands at 91 k-points) on 16 vCPUs (AMD EPYC).", "r²SCAN+U single point with band energies (32 atoms, 18 k-points, bands at 12 k-points, spin-polarised): 44 s on 4 vCPUs (Intel Xeon 6975P-C).", "r²SCAN+U+SOC single point with band energies (32 atoms, 18 k-points, bands at 12 k-points): 2.7 min on 16 vCPUs (AMD EPYC).", "Together these used 2.4 vCPU-hours."]}}